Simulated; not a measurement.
{"material": "amorphous SiO₂/largely crystalline HfO₂ with an oxide layer of 75% Sc and 25% Al", "family": "dipole layers between amorphous silica and largely crystalline hafnia", "design": {"dopant": "Sc", "codopant": "Al", "share": 25}, "added_cations_1e14_per_cm2": {"Al": 1.81, "Sc": 5.44}, "method": "Learned potentials made this structure. NEP89 quenched the two films, and PET-MAD relaxed them, and then, with every mass set to 25 u, melted the middle of the stack at 5000 K, held it at 3200 K for 4.5 ps, cooled it to 1400 K in 9 ps and then to 100 K, and relaxed it. r²SCAN at 500 eV (PAW, Γ point, dipole correction) then relaxed it for up to 12 steps, towards 0.12 eV/Å. Atoms tagged 0 stayed where the potentials put them, and those tagged 2 moved as one body. The undoped stacks' and crystalline oxides' values were calculated beforehand in the DFT code, with the same PAW files. A threshold shift is the vacuum step of a blank, which is the same stack with a layer of HfO₂, less this stack's.", "check_against_measurements": "This method missed its check: for six elements, differences between mean shifts were 0.32 V off, where 0.25 was allowed and predicting no change gives 0.44. That supports a large change's direction, and not its size. The other quantities are unchecked. Measured with Al alone, in other stacks: +40 mV for each 10¹⁴/cm² (Suarez-Segovia et al., IEEE Electron Device Letters), and +0.12 V for 0.56 nm of its oxide (Zheng et al., IEEE Transactions on Electron Devices, 2022). Measured with Sc alone, in other stacks: −0.05 V for a whole film of its oxide, with fixed charge taken out (Adachi et al., ECS Transactions 11(4), 157, 2007).", "limits": "There is no silicon channel, gate metal or fixed charge, and the layer was put at the interface by hand. The potentials have no explicit long-range electrostatics. PET-MAD's energies favour large dipoles more than r²SCAN's do, so it probably exaggerates differences between layers. The slab's free faces can set its gap. The melt's height is fixed by an assumed volume for each oxide, which the added thickness mostly repeats.", "note": "This is one small glass. Its step scatters from glass to glass by 0.6 to 1.2 V, depending on the layer, so only the mean of many is a prediction. A state's shares are as the DFT code divides it among the atoms, and another division would give other shares.", "zero_of_the_shifts": "The blank only adds HfO₂ to HfO₂, which should shift nothing, yet its vacuum step lies 0.26 ± 0.05 V from that of the stack with no layer, for an unknown cause. So the zero of these shifts is unsure by about that much, and those from the blank were mostly more negative than the measured ones. This layer's mean shift is negative from the blank and positive from the stack with no layer, so the calculation doesn't show which way it moves a threshold.", "threshold_shift_of_all_cells_V": {"mean": -0.063, "standard_error": 0.067, "cells": 127, "mean_from_the_stack_with_no_layer": 0.198}, "r2SCAN": {"vacuum_step_hafnia_less_silica_eV": -1.643, "slab_gap_eV": 4.089, "highest_filled_state_shares": {"O": 0.95, "Si": 0.0, "Hf": 0.05, "Sc": 0.0, "Al": 0.0}, "lowest_empty_state_shares": {"O": 0.3, "Si": 0.01, "Hf": 0.21, "Sc": 0.48, "Al": 0.0}, "threshold_shift_V": -0.002, "largest_force_left_eV_per_angstrom": 0.059, "dopants": {"Al": {"effective_coordination_number": 3.94, "oxygen_bond_angstrom": 1.763, "share_of_its_oxygens_on_Si": 0.25, "share_of_its_oxygens_on_Hf": 0.62}, "Sc": {"effective_coordination_number": 4.66, "oxygen_bond_angstrom": 2.054, "share_of_its_oxygens_on_Si": 0.4, "share_of_its_oxygens_on_Hf": 0.5}}, "Si_O_Si_bridges": 41, "oxygens_on_one_Si": 14, "O_O_bonds": 0}, "structure_from_the_learned_potentials": {"cell_angstrom": [10.5, 10.5, 29.0], "elements": "O O O O O O Si Si Si O O O Si O Si Si Si Si O O O O O Si O O O Si O O Si O O O Si O O O Si O O Si O O O O O Si Si O Si O O O O O Si O O Si O Si O Si Si Si O O Si O O O O Hf Hf O Hf Hf O O Hf O O O Hf O O O O O O O Hf O Hf O O O O O Hf Hf O O O Hf Hf Hf O Hf O Hf O O O Hf O Hf O O O O O Hf O O O O O Hf O O Hf O Hf O O O Hf O O Hf Hf O O O O O Sc Al O O O Sc Sc O O Sc O Sc Sc Al O O", "tags": "11001100000011010001100001110101101101101100000100001011100001010101011112222112122221212122212121222122211211112112121221211112221211111111221211111111111111111111", "positions_angstrom": [[4.445, 3.728, 15.122], [2.8, 4.56, 10.02], [2.245, 6.961, 6.111], [9.739, 0.756, 5.324], [1.21, 0.445, 12.078], [7.203, 10.159, 10.141], [4.377, 3.445, 6.892], [8.325, 4.834, 6.673], [2.793, 5.748, 7.039], [3.972, 4.904, 6.26], [1.731, 2.239, 8.963], [9.006, 8.667, 5.652], [2.198, 1.541, 12.733], [3.763, 1.062, 12.93], [6.05, 4.673, 8.9], [7.707, 0.384, 11.506], [5.438, 9.182, 6.729], [8.047, 7.608, 6.449], [8.058, 1.578, 7.095], [2.384, 2.685, 11.606], [3.146, 6.844, 11.08], [2.16, 9.079, 7.862], [0.265, 2.458, 6.901], [9.608, 6.411, 8.684], [4.755, 3.789, 8.453], [7.131, 3.95, 9.856], [4.403, 9.136, 12.833], [0.18, 9.814, 11.542], [3.973, 8.956, 6.053], [8.557, 4.381, 12.021], [6.451, 1.424, 6.973], [7.957, 1.965, 11.31], [0.207, 5.583, 12.624], [10.213, 9.863, 7.531], [9.922, 4.953, 11.338], [0.297, 3.854, 10.541], [1.187, 9.284, 5.454], [5.299, 5.8, 9.819], [6.575, 6.288, 15.115], [9.506, 5.06, 7.785], [9.498, 6.099, 10.261], [3.504, 3.326, 16.346], [5.422, 9.258, 8.372], [1.712, 4.614, 7.511], [3.032, 2.526, 6.779], [6.487, 8.022, 6.322], [5.645, 2.652, 6.261], [3.642, 5.953, 9.849], [9.346, 2.083, 6.235], [3.34, 6.514, 8.352], [2.411, 8.58, 6.326], [6.914, 4.845, 7.52], [6.429, 0.28, 12.545], [8.411, 7.38, 8.058], [0.455, 9.574, 9.953], [9.131, 10.233, 11.881], [1.815, 3.306, 10.255], [0.404, 7.352, 8.455], [8.251, 6.157, 5.736], [1.647, 2.975, 7.533], [6.047, 0.08, 6.169], [4.832, 0.068, 12.212], [5.942, 1.275, 8.506], [7.353, 3.451, 11.372], [10.173, 9.781, 5.91], [5.781, 10.436, 9.407], [8.738, 3.546, 5.751], [4.674, 0.121, 10.586], [0.667, 8.96, 8.475], [5.264, 6.693, 14.213], [0.508, 8.459, 12.306], [1.606, 2.141, 14.082], [5.576, 7.838, 18.367], [2.052, 4.426, 22.143], [9.049, 4.42, 22.149], [0.3, 0.285, 21.852], [0.305, 7.01, 23.245], [7.297, 8.45, 19.417], [5.6, 9.499, 20.131], [7.303, 5.535, 21.865], [9.084, 0.561, 17.2], [7.303, 0.286, 21.858], [5.554, 5.866, 23.676], [0.284, 3.006, 21.661], [3.801, 1.757, 23.244], [7.319, 6.403, 19.393], [2.05, 0.617, 23.662], [2.132, 4.128, 20.003], [5.548, 3.054, 23.629], [2.06, 9.2, 19.969], [2.06, 8.31, 23.608], [3.819, 8.259, 21.656], [0.296, 1.758, 23.244], [6.004, 6.081, 16.579], [3.81, 7.012, 23.244], [9.026, 4.155, 20.063], [9.055, 8.307, 23.622], [0.004, 7.246, 15.117], [2.056, 5.87, 23.668], [2.043, 3.056, 23.611], [5.555, 9.672, 22.14], [0.194, 8.515, 19.452], [9.051, 0.612, 23.669], [3.804, 0.286, 21.85], [5.56, 8.308, 23.619], [7.335, 2.871, 19.51], [5.667, 0.398, 17.274], [5.554, 4.421, 22.152], [5.36, 9.733, 15.709], [3.816, 2.827, 19.532], [7.318, 10.027, 17.986], [4.228, 8.522, 14.628], [5.546, 0.611, 23.667], [7.436, 1.755, 16.641], [0.521, 6.561, 19.185], [7.299, 1.758, 23.251], [5.552, 1.807, 18.978], [9.05, 9.671, 22.142], [2.418, 9.37, 15.744], [9.058, 5.864, 23.673], [3.809, 3.007, 21.663], [0.395, 9.882, 17.936], [3.807, 5.534, 21.859], [2.1, 0.304, 17.288], [0.416, 1.543, 16.602], [2.073, 1.748, 19.007], [5.483, 4.2, 20.016], [9.042, 3.055, 23.627], [7.297, 3.005, 21.666], [2.053, 9.676, 22.136], [9.054, 9.871, 15.723], [0.301, 5.532, 21.859], [3.958, 8.496, 19.466], [3.648, 1.727, 16.676], [0.298, 2.888, 19.501], [9.081, 1.801, 19.031], [9.03, 9.444, 20.1], [3.893, 4.097, 17.818], [1.972, 5.492, 18.252], [9.701, 3.652, 15.029], [0.299, 8.257, 21.659], [7.307, 7.012, 23.251], [5.607, 5.784, 18.5], [7.309, 8.256, 21.661], [8.828, 5.6, 16.462], [7.255, 4.164, 18.034], [9.021, 7.82, 18.155], [5.988, 3.59, 12.201], [9.448, 5.624, 14.45], [0.724, 2.836, 15.41], [7.816, 7.208, 14.681], [2.128, 6.875, 16.93], [0.244, 4.243, 18.114], [8.957, 8.012, 16.129], [7.91, 3.72, 16.138], [3.658, 6.451, 19.15], [3.869, 10.06, 18.082], [1.718, 7.024, 12.423], [7.009, 4.779, 14.552], [9.098, 5.67, 18.482], [5.156, 4.592, 13.582], [1.61, 7.757, 15.555], [2.614, 7.281, 14.183], [1.986, 3.869, 16.177]]}, "structure_after_r2SCAN": {"cell_angstrom": [10.5, 10.5, 29.0], "elements": "O O O O O O Si Si Si O O O Si O Si Si Si Si O O O O O Si O O O Si O O Si O O O Si O O O Si O O Si O O O O O Si Si O Si O O O O O Si O O Si O Si O Si Si Si O O Si O O O O Hf Hf O Hf Hf O O Hf O O O Hf O O O O O O O Hf O Hf O O O O O Hf Hf O O O Hf Hf Hf O Hf O Hf O O O Hf O Hf O O O O O Hf O O O O O Hf O O Hf O Hf O O O Hf O O Hf Hf O O O O O Sc Al O O O Sc Sc O O Sc O Sc Sc Al O O", "tags": "11001100000011010001100001110101101101101100000100001011100001010101011112222112122221212122212121222122211211112112121221211112221211111111221211111111111111111111", "positions_angstrom": [[4.864, 3.161, 15.185], [2.826, 4.542, 10.082], [2.245, 6.961, 6.111], [9.739, 0.756, 5.324], [1.404, 0.258, 12.103], [7.334, 10.116, 10.049], [4.377, 3.445, 6.892], [8.325, 4.834, 6.673], [2.793, 5.748, 7.039], [3.972, 4.904, 6.26], [1.731, 2.239, 8.963], [9.006, 8.667, 5.652], [2.397, 1.371, 12.702], [3.962, 0.915, 12.891], [6.05, 4.673, 8.9], [7.882, 0.314, 11.416], [5.438, 9.182, 6.729], [8.047, 7.608, 6.449], [8.058, 1.578, 7.095], [2.454, 2.555, 11.594], [3.156, 6.88, 11.036], [2.16, 9.079, 7.862], [0.265, 2.458, 6.901], [9.608, 6.411, 8.684], [4.755, 3.789, 8.453], [7.151, 3.932, 9.82], [4.738, 8.975, 12.887], [0.315, 9.69, 11.565], [3.973, 8.956, 6.053], [8.618, 4.278, 11.968], [6.451, 1.424, 6.973], [8.132, 1.884, 11.144], [0.314, 5.41, 12.59], [10.213, 9.863, 7.531], [9.974, 4.874, 11.299], [0.34, 3.764, 10.521], [1.187, 9.284, 5.454], [5.307, 5.792, 9.822], [6.951, 5.795, 15.128], [9.506, 5.06, 7.785], [9.552, 6.051, 10.259], [3.941, 2.751, 16.41], [5.422, 9.258, 8.372], [1.712, 4.614, 7.511], [3.032, 2.526, 6.779], [6.487, 8.022, 6.322], [5.645, 2.652, 6.261], [3.653, 5.946, 9.846], [9.346, 2.083, 6.235], [3.34, 6.514, 8.352], [2.411, 8.58, 6.326], [6.914, 4.845, 7.52], [6.644, 0.219, 12.499], [8.411, 7.38, 8.058], [0.514, 9.539, 9.962], [9.279, 10.168, 11.868], [1.87, 3.251, 10.275], [0.404, 7.352, 8.455], [8.251, 6.157, 5.736], [1.647, 2.975, 7.533], [6.047, 0.08, 6.169], [5.054, -0.077, 12.223], [5.942, 1.275, 8.506], [7.457, 3.333, 11.277], [10.173, 9.781, 5.91], [5.874, 10.409, 9.389], [8.738, 3.546, 5.751], [4.824, -0.004, 10.616], [0.667, 8.96, 8.475], [5.63, 6.255, 14.256], [0.607, 8.315, 12.311], [1.902, 1.904, 14.11], [6.043, 7.237, 18.394], [2.518, 3.799, 22.169], [9.515, 3.793, 22.175], [0.766, -0.342, 21.877], [0.771, 6.382, 23.27], [7.761, 7.838, 19.454], [6.062, 8.894, 20.15], [7.769, 4.908, 21.89], [9.543, 0.013, 17.226], [7.769, -0.341, 21.884], [6.02, 5.239, 23.701], [0.75, 2.379, 21.686], [4.267, 1.13, 23.27], [7.774, 5.803, 19.421], [2.516, -0.01, 23.687], [2.585, 3.534, 20.012], [6.014, 2.427, 23.654], [2.525, 8.601, 19.993], [2.526, 7.682, 23.633], [4.285, 7.632, 21.682], [0.762, 1.131, 23.269], [6.409, 5.478, 16.588], [4.276, 6.384, 23.269], [9.483, 3.562, 20.088], [9.522, 7.68, 23.647], [0.431, 6.702, 15.162], [2.522, 5.243, 23.693], [2.509, 2.429, 23.636], [6.021, 9.044, 22.165], [0.656, 7.922, 19.479], [9.518, -0.016, 23.695], [4.27, -0.341, 21.875], [6.026, 7.681, 23.645], [7.79, 2.283, 19.535], [6.137, -0.211, 17.339], [6.02, 3.794, 22.178], [5.776, 9.179, 15.746], [4.274, 2.227, 19.572], [7.789, 9.414, 17.999], [4.597, 8.116, 14.582], [6.012, -0.016, 23.693], [7.885, 1.198, 16.696], [1.006, 5.978, 19.161], [7.765, 1.13, 23.277], [6.007, 1.211, 19.009], [9.517, 9.044, 22.168], [2.856, 8.824, 15.796], [9.524, 5.237, 23.699], [4.275, 2.38, 21.689], [0.841, 9.319, 17.985], [4.273, 4.906, 21.885], [2.553, -0.262, 17.355], [0.851, 1.026, 16.668], [2.531, 1.157, 19.055], [5.953, 3.596, 20.049], [9.508, 2.428, 23.653], [7.763, 2.377, 21.692], [2.519, 9.048, 22.162], [9.538, 9.304, 15.771], [0.767, 4.905, 21.884], [4.418, 7.89, 19.49], [4.044, 1.15, 16.7], [0.744, 2.308, 19.521], [9.53, 1.208, 19.082], [9.49, 8.836, 20.132], [4.393, 3.492, 17.863], [2.438, 4.889, 18.231], [10.061, 3.172, 15.114], [0.765, 7.63, 21.684], [7.773, 6.384, 23.276], [6.063, 5.185, 18.519], [7.775, 7.629, 21.687], [9.184, 5.091, 16.498], [7.7, 3.584, 18.062], [9.488, 7.224, 18.205], [6.102, 3.328, 12.132], [9.796, 5.132, 14.481], [1.092, 2.394, 15.549], [8.209, 6.698, 14.715], [2.608, 6.26, 16.886], [0.66, 3.654, 18.126], [9.366, 7.455, 16.192], [8.239, 3.202, 16.136], [4.107, 5.853, 19.146], [4.32, 9.471, 18.126], [1.816, 6.868, 12.445], [7.346, 4.288, 14.533], [9.55, 5.084, 18.501], [5.412, 4.171, 13.665], [2.052, 7.206, 15.573], [2.968, 6.884, 14.096], [2.43, 3.35, 16.324]]}, "run_times": ["melt and quench of 2 cells with the learned potential PET-MAD, 64 runs (164 atoms): 2,057 to 5,938 s each on 4 vCPUs (AMD EPYC, Intel Xeon).", "r²SCAN relaxation, 128 runs (164 atoms): 103 to 852 s each on 16 vCPUs (AMD EPYC, Intel Xeon).", "HSE06 single point, 4 runs (164 atoms): 403 to 654 s each on 16 vCPUs (AMD EPYC)."]}